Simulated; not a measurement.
{"material": "ZrO2 with Ca on 3.12% of the cation sites, compensating vacancies on 1.56% of the O sites and uncompensated vacancies on 1.56% of the O sites, stress-free", "series": ["ZrO2 with 1 Ca on cation sites, 1 anion vacancy and n uncompensated anion vacancies, in a cell of 32 formula units, stress-free: the number n changes", "Fluorite oxides with 1 Ca on cation sites, 1 anion vacancy and 1 uncompensated anion vacancy, in a cell of 32 formula units, stress-free: the host changes", "ZrO2 with 1 X on cation sites, 1 anion vacancy and 1 uncompensated anion vacancy, in a cell of 32 formula units, stress-free: the element X changes"], "method": "Plane-wave PAW DFT in our DFT code, with static nuclei, in a neutral periodic cell of 32 formula units, Zr31CaO62. Structures were searched with the learned potential PET-MAD, which also proposed the steps, and relaxed on r²SCAN+rVV10's forces at the k-point (¼, ¼, ¼). Values in r²SCAN, PBEsol and LDA are each relaxed again in that functional, on its own lattice, and HSE06's are single points on the r²SCAN+rVV10 structures. Energies, gaps and charges are taken on four k-points that include Γ, after a search for lower electronic states, which also tries spin in the main method, and in the others if the gap is narrow. A gap is between the last filled and the first empty level there, a defect's included. The smooth cutoff is centred at 570 eV, or 510 eV in HSE06. The cell's edges are free and its angles held. The polar phase's long axis is a, its polar and spacer layers alternate along b, and its polar axis is c. Space groups are those of the pure oxides. The starting state was tested for a plateau by relaxing its atoms further, towards 0.001 eV/Å, and then its cell if they moved, and any fall of over 0.5 meV per formula unit was kept. The reversed states and any minimum on a route weren't tested so. The cations are in one fixed quasi-random arrangement. Coordinations are Hoppe's effective ones, with their weighted bond lengths. The dopants' and vacancies' sites aren't searched again in the reversed state, so it can differ in energy. Uniform reversal is a climbing elastic band on which the rows of anions along c are held in step, as is the ions' net shift along a and b. The atoms are otherwise free. A barrier is its top over the starting state. That top wasn't tested for a second unstable direction, so a lower way may lie beside it. The polarisation is half the charge that a reversal moves along c, by Berry phases. Those phases, and the images' and the reversed state's energies, are at (¼, ¼, ¼). The steepest slope is the field along c at which the band's own path would run downhill throughout. Nothing is relaxed in a field, so it only estimates the intrinsic coercive field. Real films switch by nuclei and moving walls, at lower fields. The free path holds no atoms, and its barrier depends on the cell's size. It was searched with PET-MAD, on which its way between the saddles rests. The other methods have only the saddle that is highest in the main one. PET-MAD would relax an uncompensated vacancy as a charged one, so it searched with those filled, and DFT refined the summits with them empty. So a path that begins at such a vacancy wasn't looked for.", "known_errors": ["The checks against measurements give mean differences, for r²SCAN+rVV10 unless another method is named. Our marks were set beforehand. A value's is in brackets, and changes between compositions or stresses have to be within 50% of their size, with 80% going the right way.", "The polarisation by the tetragonal route, against spontaneous ones inferred from Y-doped HfO2 films: 12% off on 3 values (mark 20%). This met our marks.", "That polarisation, against √3 times the remanent one of (111) HfO2 films with Ce, Y or Zr: 2.1 times as large on 5 values (mark 20%); the changes are 46% off; 2 of 2 go the right way. This missed our marks. A remanent value counts only the part of a film that is polar and switches.", "The steepest slope of a uniform reversal's energy against its polarisation, on the route where it's least, against the coercive fields along c of (111) HfO2 films with Ce, Y or Zr: 7.7 times as large on 5 values (mark 50%). This missed our marks. Films switch by nuclei and moving walls.", "Barriers have no measured values. Other dopants weren't checked, nor the effects of vacancies or strain.", "VASP's r²SCAN+rVV10 differs by 4% on 22 barriers (of 74 meV per formula unit on average).", "In undoped crystals, on 24 barriers (of 106 meV per formula unit on average), the differences from the RPA are 5% for r²SCAN+rVV10, 7% for r²SCAN, 5% for PBEsol, 9% for LDA and 12% for HSE06.", "The free path is searched twice, the second time harder, and the lower sound one is kept. ", "Our DFT code warns that the Berry phases' mesh is coarse, but 2×2×4 k-points changed 15 polarisations by 0.3% at most.", "Another quasi-random arrangement of the dopants changed 48 uniform barriers by 11% on average, and 37 meV per formula unit at most."], "starting_state": {"r²SCAN+rVV10": {"a_b_c_A": [5.269, 5.061, 5.097], "volume_per_cation_site_A3": 33.98, "by_element": {"Ca": {"coordination": 5.9, "bond_A": 2.297, "bader_charge_e": 1.58}, "Zr": {"coordination": 6.5, "bond_A": 2.142, "bader_charge_e": 2.65}, "O": {"coordination": 3.4, "bond_A": 2.144, "bader_charge_e": -1.35}}, "mean_anion_shifts_from_fluorite_A": {"tetragonal_along_a": 0.35, "polar_along_c": 0.277, "antipolar_along_c": 0.274}}, "gap_eV": {"r²SCAN+rVV10": 1.62, "HSE06": 2.28}}, "uniform_reversal": {"by the tetragonal structure": {"motion": "The threefold oxygens go back through their fluorite sites, and the same layers end polar.", "barrier_meV_per_formula_unit": {"r²SCAN+rVV10": 38.0, "r²SCAN": 36.8, "PBEsol": 37.2, "HSE06": 36.2}, "polarisation_uC_per_cm2": {"r²SCAN+rVV10": 48.6, "r²SCAN": 46.7, "PBEsol": 49.5, "LDA": 51.1}, "steepest_slope_as_a_field_there_and_back_MV_per_cm": {"r²SCAN+rVV10": [7.8, 5.6], "r²SCAN": [7.8, 5.5], "PBEsol": [7.8, 6.0], "LDA": [9.1, 7.6]}, "reversed_state's_energy_meV_per_formula_unit": {"r²SCAN+rVV10": 22.2, "r²SCAN": 21.0, "PBEsol": 19.9, "LDA": 21.0}, "r²SCAN+rVV10": {"tetragonal_minimum": "yes", "anions'_mean_travel_against_the_cations_A": 0.539, "effective_charge_of_an_anion_over_that_travel_e": -1.97, "images": {"charge_switched_uC_per_cm2": [0.0, 7.2, 15.5, 25.5, 38.6, 43.2, 46.9, 53.6, 59.9, 65.6, 71.2, 75.9, 80.5, 84.8, 89.0, 93.1, 97.1], "energy_meV_per_formula_unit": [0.0, 5.9, 19.3, 26.3, 17.2, 13.8, 12.9, 15.7, 22.7, 30.2, 35.7, 37.9, 36.8, 33.1, 28.2, 24.0, 22.2], "largest_force_left_eV_per_A": 0.07}}, "top": {"r²SCAN+rVV10": {"a_b_c_A": [5.239, 5.094, 5.102], "volume_per_cation_site_A3": 34.04, "by_element": {"Ca": {"coordination": 6.4, "bond_A": 2.302, "bader_charge_e": 1.58}, "Zr": {"coordination": 6.2, "bond_A": 2.136, "bader_charge_e": 2.65}, "O": {"coordination": 3.2, "bond_A": 2.14, "bader_charge_e": -1.35}}, "mean_anion_shifts_from_fluorite_A": {"tetragonal_along_a": 0.3, "polar_along_c": -0.137, "antipolar_along_c": -0.108}}, "gap_eV": {"r²SCAN+rVV10": 1.61, "HSE06": 2.29}}}, "with the layers changing roles": {"motion": "The spacer layers turn polar as the polar ones turn into spacers. Halfway is the Pbcn structure, or the tetragonal one where the antipolar shift vanishes.", "barrier_meV_per_formula_unit": {"r²SCAN+rVV10": 38.2, "r²SCAN": 37.2, "PBEsol": 37.6, "HSE06": 37.2}, "polarisation_uC_per_cm2": {"r²SCAN+rVV10": 52.7, "r²SCAN": 50.8, "PBEsol": 53.4, "LDA": 55.1}, "steepest_slope_as_a_field_there_and_back_MV_per_cm": {"r²SCAN+rVV10": [7.8, 4.7], "r²SCAN": [7.8, 4.5], "PBEsol": [8.1, 4.6], "LDA": [8.2, 6.4]}, "reversed_state's_energy_meV_per_formula_unit": {"r²SCAN+rVV10": 18.4, "r²SCAN": 18.1, "PBEsol": 17.1, "LDA": 17.4}, "antipolar_shift_near_halfway_A": {"r²SCAN+rVV10": 0.02, "r²SCAN": 0.02, "PBEsol": 0.02, "LDA": 0.01}, "r²SCAN+rVV10": {"anions'_mean_travel_against_the_cations_A": 0.553, "effective_charge_of_an_anion_over_that_travel_e": -2.09, "images": {"charge_switched_uC_per_cm2": [0.0, 3.3, 6.6, 9.6, 12.5, 15.5, 19.2, 23.2, 27.5, 31.9, 37.0, 44.4, 48.1, 50.4, 54.5, 60.4, 65.4, 70.0, 75.5, 78.0, 81.9, 85.6, 89.3, 92.8, 96.5, 101.1, 105.4], "energy_meV_per_formula_unit": [0.0, 1.3, 4.8, 9.3, 14.2, 19.0, 23.9, 27.2, 28.1, 26.5, 22.6, 18.0, 17.3, 17.7, 20.1, 26.1, 31.9, 36.1, 38.2, 37.9, 35.9, 32.7, 29.2, 25.8, 23.3, 20.6, 18.4], "largest_force_left_eV_per_A": 0.08}}, "top": {"r²SCAN+rVV10": {"a_b_c_A": [5.238, 5.095, 5.1], "volume_per_cation_site_A3": 34.03, "by_element": {"Ca": {"coordination": 6.4, "bond_A": 2.315, "bader_charge_e": 1.58}, "Zr": {"coordination": 6.3, "bond_A": 2.138, "bader_charge_e": 2.65}, "O": {"coordination": 3.3, "bond_A": 2.142, "bader_charge_e": -1.35}}, "mean_anion_shifts_from_fluorite_A": {"tetragonal_along_a": 0.298, "polar_along_c": -0.131, "antipolar_along_c": 0.123}}, "gap_eV": {"r²SCAN+rVV10": 1.48, "HSE06": 2.1}}}, "across the cation planes": {"motion": "The threefold oxygens go on through a plane of cations, by the Pbcm structure. That moves charge the opposite way to the other two routes.", "barrier_meV_per_formula_unit": {"r²SCAN+rVV10": 127.2, "r²SCAN": 140.5, "PBEsol": 130.4, "LDA": 125.2, "HSE06": 162.0}, "polarisation_uC_per_cm2": {"r²SCAN+rVV10": 65.5, "r²SCAN": 66.7, "PBEsol": 65.2, "LDA": 65.4}, "steepest_slope_as_a_field_there_and_back_MV_per_cm": {"r²SCAN+rVV10": [13.6, 13.4], "r²SCAN": [14.7, 14.6], "PBEsol": [14.2, 14.1], "LDA": [13.9, 13.8]}, "reversed_state's_energy_meV_per_formula_unit": {"r²SCAN+rVV10": 8.1, "r²SCAN": 7.9, "PBEsol": 7.3, "LDA": 8.0}, "r²SCAN+rVV10": {"anions'_mean_travel_against_the_cations_A": 0.716, "effective_charge_of_an_anion_over_that_travel_e": -2.0, "images": {"charge_switched_uC_per_cm2": [0.0, 7.9, 17.9, 30.7, 47.0, 66.6, 83.6, 100.0, 113.9, 123.5, 130.9], "energy_meV_per_formula_unit": [0.0, 7.1, 29.2, 65.3, 106.6, 127.1, 111.4, 72.2, 33.6, 13.6, 8.1], "largest_force_left_eV_per_A": 0.08}}, "top": {"r²SCAN+rVV10": {"a_b_c_A": [5.304, 5.017, 4.967], "volume_per_cation_site_A3": 33.05, "by_element": {"Ca": {"coordination": 5.6, "bond_A": 2.29, "bader_charge_e": 1.57}, "Zr": {"coordination": 6.0, "bond_A": 2.125, "bader_charge_e": 2.63}, "O": {"coordination": 3.1, "bond_A": 2.116, "bader_charge_e": -1.34}}, "mean_anion_shifts_from_fluorite_A": {"tetragonal_along_a": 0.373, "polar_along_c": 0.627, "antipolar_along_c": 0.628}}, "gap_eV": {"r²SCAN+rVV10": 1.32, "HSE06": 1.89}}}}, "easiest_uniform_route": {"r²SCAN+rVV10": "by the tetragonal structure or with the layers changing roles (within 2 meV)", "r²SCAN": "by the tetragonal structure or with the layers changing roles (within 2 meV)", "PBEsol": "by the tetragonal structure or with the layers changing roles (within 2 meV)", "HSE06": "by the tetragonal structure or with the layers changing roles (within 2 meV)"}, "lowest_free_path_found": {"search": "PET-MAD relaxed 14 paths, towards 3 reversed states. The one that was kept, by its r²SCAN+rVV10 top, began as the route by the tetragonal structure, taken as a moving front. It has 2 high summits in PET-MAD, of which r²SCAN+rVV10 refined 1.", "barrier_meV_per_formula_unit": {"r²SCAN+rVV10": 30.6, "r²SCAN": 30.6, "PBEsol": 29.8, "LDA": 26.6, "HSE06": 30.1}, "r²SCAN+rVV10": {"barrier_eV_per_cell": 0.98, "barrier_over_the_lowest_uniform_one": 0.81, "rows_of_oxygen_at_the_top": {"under a fifth of the way": 0, "on their way": 4, "over four fifths of the way": 4}}, "top": {"r²SCAN+rVV10": {"a_b_c_A": [5.229, 5.095, 5.1], "volume_per_cation_site_A3": 33.96, "by_element": {"Ca": {"coordination": 6.6, "bond_A": 2.326, "bader_charge_e": 1.58}, "Zr": {"coordination": 6.3, "bond_A": 2.139, "bader_charge_e": 2.65}, "O": {"coordination": 3.3, "bond_A": 2.144, "bader_charge_e": -1.35}}, "mean_anion_shifts_from_fluorite_A": {"tetragonal_along_a": 0.295, "polar_along_c": -0.131, "antipolar_along_c": -0.098}}, "gap_eV": {"r²SCAN+rVV10": 1.65, "HSE06": 2.31}}}, "changes": {"from": "ZrO2 with Ca on 3.12% of the cation sites and compensating vacancies on 1.56% of the O sites, stress-free", "the barrier to uniform reversal by the tetragonal structure, in meV per formula unit": {"r²SCAN+rVV10": 6.6, "r²SCAN": 5.8, "PBEsol": 6.4, "LDA": 8.0, "HSE06": 5.9, "methods_agree_on_the_sign": "yes"}, "the barrier to uniform reversal with the layers changing roles, in meV per formula unit": {"r²SCAN+rVV10": -2.2, "r²SCAN": -2.0, "PBEsol": -2.5, "HSE06": -1.8, "methods_agree_on_the_sign": "too close to tell"}, "the barrier to uniform reversal across the cation planes, in meV per formula unit": {"r²SCAN+rVV10": -4.2, "r²SCAN": -2.6, "PBEsol": -5.4, "LDA": -8.1, "HSE06": -1.3, "methods_agree_on_the_sign": "too close to tell"}, "the barrier on the lowest free path found, in meV per formula unit": {"r²SCAN+rVV10": 4.6, "r²SCAN": 3.9, "PBEsol": 4.2, "LDA": 6.7, "HSE06": 3.4, "methods_agree_on_the_sign": "yes"}, "the polarisation that reverses by the tetragonal structure, in μC/cm²": {"r²SCAN+rVV10": 0.2, "r²SCAN": 0.0, "PBEsol": 0.2, "LDA": 0.3, "methods_agree_on_the_sign": "too close to tell"}, "the polarisation that reverses across the cation planes, in μC/cm²": {"r²SCAN+rVV10": 0.1, "r²SCAN": 0.1, "PBEsol": 0.0, "LDA": 0.0, "methods_agree_on_the_sign": "too close to tell"}}, "r²SCAN+rVV10_structure_at_the_top_by_the_tetragonal_structure": {"cell_A": [[10.478, 0.0, 0.0], [0.0, 10.189, 0.0], [0.0, 0.0, 10.204]], "fractional_positions": {"Ca": "0.9968 0.0049 0.0283", "Zr": "0.9940 0.0054 0.5295; 0.0069 0.2400 0.2747; 0.0098 0.2446 0.7778; 0.9933 0.5049 0.0287; 0.9927 0.4950 0.5158; 0.0066 0.7495 0.2772; 0.0207 0.7314 0.7622; 0.2558 0.0032 0.2747; 0.2587 0.0104 0.7820; 0.2393 0.2458 0.0275; 0.2405 0.2487 0.5279; 0.2578 0.5048 0.2789; 0.2652 0.5087 0.7824; 0.2363 0.7489 0.0291; 0.2466 0.7536 0.5258; 0.4919 0.0059 0.0284; 0.4882 0.0083 0.5278; 0.5055 0.2469 0.2777; 0.5102 0.2524 0.7761; 0.4904 0.5068 0.0301; 0.4905 0.5073 0.5266; 0.5082 0.7477 0.2803; 0.5184 0.7491 0.7821; 0.7567 0.0039 0.2749; 0.7433 0.0123 0.7663; 0.7439 0.2408 0.0258; 0.7440 0.2520 0.5211; 0.7510 0.5038 0.2715; 0.7649 0.5082 0.7785; 0.7418 0.7408 0.0394; 0.7530 0.7516 0.5274", "O": "0.1461 0.1215 0.1549; 0.1036 0.1158 0.4002; 0.1440 0.1124 0.6461; 0.1162 0.1252 0.8928; 0.0797 0.3563 0.1248; 0.1591 0.3645 0.3800; 0.0815 0.3536 0.6239; 0.1703 0.3638 0.8759; 0.1442 0.6092 0.1464; 0.1041 0.6184 0.3985; 0.1506 0.6180 0.6508; 0.1139 0.6149 0.8988; 0.0978 0.8511 0.1384; 0.1625 0.8630 0.3797; 0.0899 0.8557 0.6216; 0.1477 0.8641 0.8766; 0.3938 0.1367 0.1485; 0.3525 0.1361 0.3985; 0.3922 0.1419 0.6497; 0.3601 0.1398 0.9008; 0.3331 0.3947 0.1238; 0.4120 0.3925 0.3759; 0.3312 0.4001 0.6224; 0.4221 0.4009 0.8712; 0.3979 0.6365 0.1517; 0.3545 0.6356 0.3995; 0.4032 0.6435 0.6494; 0.3622 0.6429 0.9005; 0.3386 0.8947 0.1228; 0.4115 0.8919 0.3800; 0.3356 0.8993 0.6262; 0.4168 0.8965 0.8724; 0.6393 0.1118 0.1445; 0.6025 0.1140 0.3944; 0.6399 0.1259 0.6432; 0.6038 0.1177 0.8952; 0.5874 0.3662 0.1318; 0.6616 0.3561 0.3745; 0.5838 0.3657 0.6250; 0.6725 0.3574 0.8719; 0.6041 0.6102 0.3910; 0.6523 0.6258 0.6521; 0.6140 0.6169 0.9090; 0.5858 0.8529 0.1260; 0.6625 0.8591 0.3831; 0.5949 0.8748 0.6366; 0.6792 0.8627 0.8817; 0.8800 0.1455 0.1575; 0.8543 0.1243 0.4050; 0.8921 0.1322 0.6496; 0.8537 0.1239 0.8944; 0.8286 0.4007 0.1122; 0.9070 0.3824 0.3737; 0.8325 0.3924 0.6248; 0.9213 0.3988 0.8703; 0.8901 0.6320 0.1525; 0.8504 0.6264 0.4017; 0.9024 0.6249 0.6449; 0.8667 0.6542 0.8956; 0.8387 0.8838 0.1346; 0.9074 0.8805 0.3917; 0.8509 0.8787 0.6560"}}, "run_times": ["tighter r²SCAN+rVV10 relaxations of the phases in our DFT code, 4 runs (94 atoms): 76 to 109 s each on 8 vCPUs (Intel Xeon).", "one route's r²SCAN+rVV10 relaxations and elastic bands in our DFT code, with starts and steps from PET-MAD, 3 runs (94 atoms): 1,402 to 8,361 s each on 8 vCPUs (AMD EPYC, Intel Xeon).", "a search for paths with PET-MAD, and its r²SCAN+rVV10 saddles in our DFT code, 2 runs (94 atoms): 1,724 to 2,537 s each on 16 vCPUs (Intel Xeon).", "r²SCAN+rVV10 single points in our DFT code, with a search for lower electronic states and Bader charges (94 atoms): 2,597 s on 8 vCPUs (AMD EPYC).", "the phases, bands and saddle relaxed again in r²SCAN, in our DFT code, with steps from PET-MAD (94 atoms): 4,790 s on 8 vCPUs (AMD EPYC).", "tighter r²SCAN relaxations of the phases in our DFT code (94 atoms): 299 s on 8 vCPUs (Intel Xeon).", "r²SCAN single points in our DFT code, with a search for lower electronic states (94 atoms): 817 s on 8 vCPUs (Intel Xeon).", "the phases, bands and saddle relaxed again in PBEsol, in our DFT code, with steps from PET-MAD (94 atoms): 3,172 s on 8 vCPUs (Intel Xeon).", "tighter PBEsol relaxations of the phases in our DFT code (94 atoms): 223 s on 8 vCPUs (Intel Xeon).", "PBEsol single points in our DFT code, with a search for lower electronic states (94 atoms): 266 s on 8 vCPUs (Intel Xeon).", "the phases, bands and saddle relaxed again in LDA, in our DFT code, with steps from PET-MAD (94 atoms): 3,614 s on 8 vCPUs (AMD EPYC).", "tighter LDA relaxations of the phases in our DFT code (94 atoms): 106 s on 8 vCPUs (AMD EPYC).", "LDA single points in our DFT code, with a search for lower electronic states (94 atoms): 93 s on 8 vCPUs (AMD EPYC).", "HSE06 single points in our DFT code, with a search for lower electronic states (94 atoms): 124 s on one H100.", "r²SCAN+rVV10 single points in our DFT code, with a search for lower electronic states and Berry phases (94 atoms): 3,539 s on 8 vCPUs (Intel Xeon).", "r²SCAN single points in our DFT code, with a search for lower electronic states and Berry phases (94 atoms): 2,087 s on 8 vCPUs (AMD EPYC).", "PBEsol single points in our DFT code, with a search for lower electronic states and Berry phases (94 atoms): 978 s on 8 vCPUs (Intel Xeon).", "LDA single points in our DFT code, with a search for lower electronic states and Berry phases (94 atoms): 394 s on 8 vCPUs (AMD EPYC)."]}